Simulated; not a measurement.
{"formula": "CrTiMoO6", "space_group": "P4_2nm", "property": "relaxed structure and formation energy", "method": {"name": "r²SCAN+U (U = 1 eV on Cr, 1.4 eV on Ti and 2.7 eV on Mo)", "program": "dft", "known_error": "On oxides and halides with a U in our tests, it missed measured formation enthalpies by 0.03 eV per atom and volumes by 1% on average. Its competing phases and elements may have used any of our builds. Put on one zero, their energies agreed within 0.13 meV per atom in nine of ten, but about one magnetic run in fifty ended in another state."}, "notes": ["A learned potential took the relaxation's first steps, and DFT finished it. No distortion of lower symmetry was looked for, except any that an order of spins or orbitals brings, so the crystal may be unstable against one.", "The hull is built from a list of measured and predicted phases of these elements, in the same method. Most of those were relaxed by a learned potential and then loosely by DFT, which in a few left the potential's cell as it was.", "The energies of the metals with a U, and of O₂, F₂ and Cl₂, each have a shift that is fitted to measured formation enthalpies.", "A label such as O1 counts that element's sites, in the structure's order.", "The formation energy is relative to Cr's fitted energy, Ti's fitted energy, Mo's fitted energy and O₂'s fitted energy.", "Our list of phases has no other structure of this formula, so none was compared.", "The gap in r²SCAN+U may be too narrow, but a U on Mo or W can also open a gap in a crystal that is really a metal.", "r²SCAN+U can choose the wrong magnetic order, or give one to a crystal that really has none."], "caution": "Some of these results are doubtful; see the notes after them.", "structure": {"cell": {"a": 4.568, "c": 9.087}, "sites": [["Cr", "2a", 0, 0, 0], ["Ti", "2a", 0, 0, 0.3379], ["Mo", "2a", 0, 0, 0.667], ["O", "4c", 0.1961, 0.1961, 0.4954], ["O", "4c", 0.1963, 0.1963, 0.8331], ["O", "4c", 0.2014, 0.2014, 0.1662]], "relaxed_in": "r²SCAN+U (U = 1 eV on Cr, 1.4 eV on Ti and 2.7 eV on Mo)", "before_relaxation": {"source": "a calculated one from the Alexandria database", "space_group": "P4_2nm", "cell": {"a": 4.638, "c": 9.202}, "sites": [["Cr", "2a", 0, 0, 0], ["Ti", "2a", 0, 0, 0.3383], ["Mo", "2a", 0, 0, 0.6672], ["O", "4c", 0.1949, 0.1949, 0.4941], ["O", "4c", 0.1977, 0.1977, 0.8323], ["O", "4c", 0.2007, 0.2007, 0.1677]]}}, "values": {"formation_energy_eV_per_atom": -2.531, "energy_above_hull_meV_per_atom": 10, "band_gap_eV": 1.13, "gap_is_direct": false, "least_direct_gap_eV": 1.24, "density_g_per_cm3": 5.11, "volume_Å3_per_atom": 10.53, "magnetic_order": "ferromagnetic", "kind_of_order_is_decided_in_this_method": true, "net_moment_μB_per_formula_unit": 4.0, "dimensions_of_bonding": 3, "is_polar": true, "nearest_neighbours_Å": {"Ti–O": 1.91, "Mo–O": 1.93, "Cr–O": 1.96}, "neighbours": {"Cr": "6 O (2 at 1.96, 2 at 1.98 and 2 at 1.99 Å) [CrO₆ octahedron, angles 80 to 99°]", "Ti": "6 O (2 at 1.91, 2 at 1.96 and 2 at 2.03 Å) [TiO₆ octahedron, angles 80 to 99°]", "Mo": "6 O (2 at 1.93, 2 at 1.97 and 2 at 2.01 Å) [MoO₆ octahedron, angles 78 to 101°]", "O1": "1 Ti at 1.91 Å, 1 Cr at 1.96 Å and 1 Mo at 2.01 Å", "O2": "1 Ti at 1.96 Å, 1 Mo at 1.97 Å and 1 Cr at 1.98 Å", "O3": "1 Mo at 1.93 Å, 1 Cr at 1.99 Å and 1 Ti at 2.03 Å"}, "shortest_distances_of_other_pairs_Å": {"Ti–Mo": 2.99, "Cr–Mo": 3.03, "Cr–Ti": 3.07}, "lowest_mixture_of_other_formulas": [{"formula": "CrMoO4", "space_group": "Cmmm", "share_of_atoms": 0.667, "formation_energy_eV_per_atom": -2.16, "structure_is_from": "the Materials Project"}, {"formula": "TiO2", "space_group": "I4_1/amd", "share_of_atoms": 0.333, "formation_energy_eV_per_atom": -3.301, "structure_is_from": "the Materials Project"}], "energy_above_that_mixture_meV_per_atom": 10}, "notes_on_the_results": {"notes": ["Through its 6 O, Cr shares edges with 1 Ti and 1 Mo, and corners with 4 Ti and 4 Mo. Through its 6 O, Ti shares edges with 1 Cr and 1 Mo, and corners with 4 Cr and 4 Mo. Through its 6 O, Mo shares edges with 1 Cr and 1 Ti, and corners with 4 Cr and 4 Ti.", "The TiO₂ in the mixture lies 8 meV per atom below its usual form, which is in space group P4_2/mnm (COD 9001681).", "Occupations of the d shells' natural orbitals, out of 1 for each spin, with U = 1 eV on Cr and 2.7 eV on Mo and 1.4 eV on Ti: Cr, majority 0.98, 0.96, 0.95, 0.33, 0.30 and minority 0.24, 0.23, 0.09 × 2, 0.07; Ti, majority 0.31, 0.30, 0.19, 0.17, 0.13 and minority 0.29, 0.28, 0.16, 0.15, 0.12; Mo, majority 0.96, 0.41, 0.39, 0.38, 0.36 and minority 0.37 × 2, 0.27, 0.26, 0.16.", "The electrons with a U may settle in several states, and this is the lowest that a search found in this cell.", "The band gap is indirect, from A to a point near k = (0.23, 0.23, 0). Both edges of the gap belong to the majority spin. The least direct gap within one spin lies at a point near k = (0.29, 0.29, 0). Here k is in the reciprocal axes of the conventional cell."]}, "run_times": {"relaxation_and_ground_state": ["The learned potential PET-OMat, first guess at the structure, which DFT may not use (18 atoms): 10 s on 4 vCPUs (Intel Xeon).", "r²SCAN+U single point, 17 runs: from 11 s (18 atoms, 75 k-points, light settings) to 39 s (36 atoms, 32 k-points, spin-polarised, light settings) on 4 vCPUs (AMD EPYC), summing to 6.9 min.", "r²SCAN+U single point, 10 runs (spin-polarised): from 17 s (36 atoms, 32 k-points, light settings) to 92 s (72 atoms, 32 k-points, light settings) on 16 vCPUs (AMD EPYC), summing to 6.0 min.", "r²SCAN+U search for the lowest filling of the orbitals, 2 runs (18 atoms, 18 k-points, spin-polarised, light settings): 12 to 61 s each on 4 vCPUs (AMD EPYC).", "r²SCAN+U relaxation, 3 runs (spin-polarised, 7 steps): from 21 s (18 atoms, 75 k-points) to 40 s (36 atoms, 32 k-points) on 16 vCPUs (AMD EPYC), summing to 83 s.", "r²SCAN+U single point with band energies, 3 runs (18 atoms, 196 k-points, spin-polarised): from 15 s (bands at 7 k-points) to 36 s (bands at 61 k-points) on 16 vCPUs (AMD EPYC), summing to 72 s.", "Together these used 2.9 vCPU-hours."]}}